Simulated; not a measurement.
{"formula": "TiCoBi", "space_group": "F-43m", "property": "effective masses", "method": {"name": "r²SCAN without spin–orbit coupling or phonons, as the bare bands' conductivity masses, averaged over each edge's carriers at 300 K", "program": "The DFT code and BoltzTraP2 26.3.1", "known_error": "We have no test on the edges of a gap that may lie between d levels, whose masses depend strongly on the functional."}, "notes": ["The distance to the next band is the least at one k-point, among the states within 0.1 eV of the edge.", "Spin–orbit coupling on its heavy atoms can change the masses markedly.", "Spin–orbit coupling splits a degenerate valence top, and in our tests on nine cubic crystals made the holes' density-of-states mass 1.8 times lighter.", "The remaining notes are on the crystal's structure and ground state.", "r²SCAN puts the magnetic metals Cr, Fe and Co too low in energy beside many of their compounds, so one that has been made can seem unstable, most of all where that element is among its competing phases."], "caution": "The crystal's structure or ground state is in some doubt; see the notes after the results.", "values": {"electron_mass_mₑ": 1.9, "electron_density_of_states_mass_mₑ": 4.3, "effective_density_of_conduction_states_at_300_K_per_cm3": 2.2e+20, "conduction_bottom_at": "X", "distance_to_the_next_conduction_band_eV": 0.35, "hole_mass_mₑ": 1.0, "hole_density_of_states_mass_mₑ": 3.0, "effective_density_of_valence_states_at_300_K_per_cm3": 1.3e+20, "valence_top_at": "Γ", "distance_to_the_next_valence_band_eV": 0.0}, "structure": {"cell": {"a": 5.987}, "sites": [["Ti", "4a", 0, 0, 0], ["Co", "4c", 0.25, 0.25, 0.25], ["Bi", "4b", 0.5, 0.5, 0.5]], "relaxed_in": "r²SCAN", "starting_structure": "a calculated one, made by putting other elements into a structure from the Materials Project or the Crystallography Open Database and relaxing it with the learned potential PET-OMat"}, "ground_state": {"method": "r²SCAN", "program": "dft", "energy_above_hull_meV_per_atom": 1, "magnetic_order": "none"}, "notes_on_the_results": {"notes": ["Three bands meet at the valence top.", "The remaining notes are on the crystal's structure and ground state.", "Spin–orbit coupling narrows the gap in r²SCAN little, if at all. In our tests on such compounds of Pb, Bi or Po, that gap was typically 20 to 30% narrower than HSE06's, which may itself be too wide."]}, "run_times": {"this_property": ["r²SCAN single point with band energies, 7 runs (3 atoms, 6×6×6 k-mesh): from 6 s (bands at 1 k-point) to 13 s (bands at 320 k-points) on 4 vCPUs (AMD EPYC), summing to 70 s.", "BoltzTraP2, band interpolation and Boltzmann transport (3 atoms, 5 bands, 581 irreducible k-points): 42 s on 4 vCPUs (Intel Xeon).", "Together these used 7.5 vCPU-minutes."]}}